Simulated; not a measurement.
{"formula": "In4Te3", "space_group": "Pnnm", "property": "relaxed structure and ground state", "method": {"name": "optB86b-vdW", "program": "VASP 6.6.1", "in_general": "The crystal is relaxed with density functional theory in VASP, a plane-wave PAW code, using optB86b-vdW, a nonlocal van der Waals functional, with spin. DFT starts from a learned potential's guess (PET-MAD or PET-OMat) where that lies near the starting structure, and from the starting structure too where the guess goes far. A few collinear magnetic orders are tried wherever a moment survives, and the relaxation keeps the starting symmetry unless such an order lowers it. All this is at 0 K, for perfectly ordered crystals, without zero-point energy, spin–orbit coupling or a Hubbard U. VASP gives the energies, forces and stresses, and our own optimiser moves the atoms and the cell, with the stress corrected for the finite cutoff.", "caveats": ["Spin–orbit coupling, which is left out, may narrow or close this gap. In our tests on 257 tellurides, pooled over methods from PBE and r²SCAN to hybrids and G₀W₀, it took 0.2 eV off the gap in the median, and up to 0.6."]}, "structure": {"cell": {"a": 12.862, "b": 15.652, "c": 4.497}, "sites": [["In", "4g", 0.0238, 0.1825, 0], ["In", "4g", 0.1046, 0.4284, 0], ["In", "4g", 0.1474, 0.0344, 0], ["In", "4g", 0.1576, 0.7146, 0], ["Te", "4g", 0.3534, 0.4192, 0], ["Te", "4g", 0.3629, 0.0945, 0], ["Te", "4g", 0.3664, 0.7758, 0]], "relaxed_in": "optB86b-vdW", "starting_structure": "a measured one from the Crystallography Open Database", "before_relaxation": {"space_group": "Pnnm", "cell": {"a": 12.756, "b": 15.63, "c": 4.441}, "sites": [["In", "4g", 0.0248, 0.1831, 0], ["In", "4g", 0.1019, 0.4276, 0], ["In", "4g", 0.1459, 0.036, 0], ["In", "4g", 0.1551, 0.7154, 0], ["Te", "4g", 0.3519, 0.4223, 0], ["Te", "4g", 0.3605, 0.0965, 0], ["Te", "4g", 0.3626, 0.7739, 0]]}}, "values": {"volume_Å3_per_atom": 32.34, "density_g_per_cm3": 6.18, "formation_energy_eV_per_atom": -0.268, "band_gap_eV": 0.09, "least_direct_gap_eV": 0.09, "magnetic_order": "none"}, "measured": ["Measured at an unlisted temperature: a = 12.756 Å, b = 15.630 Å and c = 4.441 Å (Hogg and Sutherland, Acta Crystallographica B 29, 2483, 1973; COD 2106339). The relaxed volume is 2.2% larger. In the measured cell, the relaxed fractional coordinates put every atom within 0.06 Å of its measured place."], "notes_on_the_results": {"notes": ["Relaxed In₄Te₃: space group Pnnm, 28 atoms in the primitive cell, 32.34 Å³ per atom, 6.18 g/cm³", "Neighbours: In1 has 2 In at 2.81 and 2.83 Å and 4 Te (2 at 3.03 and 2 at 3.52 Å) [InTe₄, all to one side, with angles of 79, 92, 96 and 169°]. In2 has 5 Te (1 at 3.20, 2 at 3.30 and 2 at 3.46 Å) and 1 In at 3.50 Å [2 more Te at 3.85 Å]. In3 and In4 have 1 In at 2.81 to 2.83 Å and 3 Te at 2.85 to 2.94 Å [InTe₃, with angles of 100, 102, 103 and 107°]. Te1 has 5 In (2 at 2.88, 1 at 3.20 and 2 at 3.52 Å). Te2 has 5 In (1 at 2.93, 2 at 2.94 and 2 at 3.46 Å). Te3 has 5 In (1 at 2.85, 2 at 3.03 and 2 at 3.30 Å).", "DFT ends in this structure both from the starting structure and from a learned potential's guess.", "Formation energy: −0.268 eV per atom, from tetragonal In (space group I4/mmm) and trigonal Te (space group P3_121).", "Magnetism: no moments survive from a start with parallel spins.", "Band gap (optB86b-vdW): 0.09 eV, direct, at a point near k = (0.01, 0.07, 0). Spin–orbit coupling, which is left out, may narrow or close this gap. In our tests on 257 tellurides, pooled over methods from PBE and r²SCAN to hybrids and G₀W₀, it took 0.2 eV off the gap in the median, and up to 0.6. Here k is in the reciprocal axes of the conventional cell."]}, "run_times": {"this_calculation": ["The learned potential PET-MAD, first guess at the structure, which DFT may not use (28 atoms): 17 s on 4 vCPUs (AMD EPYC).", "VASP, optB86b-vdW single point, 2 runs (28 atoms, 6 k-points, spin-polarised, light settings): 2.7 to 3.1 min each on 32 vCPUs (AMD EPYC).", "The learned potential PET-OMat, finite-difference Hessian to precondition DFT's relaxation, 3 runs (28 atoms): 11 to 20 s each on 4 vCPUs (AMD EPYC), summing to 46 s.", "VASP, optB86b-vdW relaxation, 3 runs (28 atoms): from 11 min (6 k-points, 4 steps) to 38 min (24 k-points, 5 steps) on 32 vCPUs (AMD EPYC), summing to 70 min.", "VASP, optB86b-vdW single point with band energies (28 atoms, 24 k-points, bands at 161 k-points): 65 min on 32 vCPUs (AMD EPYC).", "Together these used 75 vCPU-hours."]}}